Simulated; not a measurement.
{"formula": "Sr2CaF7", "space_group": "C2/m", "property": "Bader charges", "method": {"name": "r²SCAN, with Bader's analysis of the density", "program": "our DFT code", "known_error": "In our tests on over 100 crystals, our DFT code's and VASP's mean charges of an element differed by 0.01 e in the median, and by about 0.3 e at most, in perchlorates, where our DFT code's match a calculation with all the electrons."}, "notes": ["Sites are numbered by element in the order of the structure's list, and are given only where an element's atoms differ by 0.05 e or more.", "A Bader charge is not an oxidation state: in a salt it's usually smaller, and in an alloy it also counts how the atoms share the space.", "Our own script averages the atoms' charges, and gives any maximum of the density on a bond between two like atoms of a non-metal or metalloid to those atoms.", "The remaining notes are on the crystal's structure and ground state.", "Where the moments lie on non-metals, the gap in r²SCAN can be far narrower than a hybrid functional's.", "r²SCAN can choose the wrong magnetic order, or give one to a crystal that really has none."], "caution": "The crystal's structure or ground state is in some doubt; see the notes after the results.", "structure": {"cell": {"a": 7.019, "b": 4.021, "c": 9.998, "beta": 92.13}, "sites": [["Sr", "4i", 0.3182, 0, 0.6769], ["Ca", "2a", 0, 0, 0], ["F", "2c", 0, 0, 0.5], ["F", "4i", 0.0111, 0, 0.2298], ["F", "4i", 0.3297, 0, 0.927], ["F", "4i", 0.3533, 0, 0.4076]], "relaxed_in": "r²SCAN", "starting_structure": "a calculated one from the Alexandria database"}, "values": {"mean_charges_e": {"Sr": 1.73, "Ca": 1.71, "F": -0.74}, "charges_of_unlike_sites_e": {"F1": -0.32, "F2": -0.85, "F3": -0.85, "F4": -0.72}, "mean_basin_volumes_Å3": {"Sr": 15.6, "Ca": 11.8, "F": 13.9}}, "ground_state": {"method": "r²SCAN", "program": "our DFT code", "energy_above_hull_meV_per_atom": 65, "magnetic_order": "ferromagnetic", "kind_of_order_is_decided_in_this_method": false}, "notes_on_the_results": {"notes": ["The remaining notes are on the crystal's structure and ground state.", "The crystal's relaxation began in space group R-3m with 10 atoms in the primitive cell, and didn't keep that symmetry.", "The magnetic order is undecided, since the lowest states are too close to rank with confidence."]}, "run_times": {"this_property": ["Our DFT code, r²SCAN single point with Bader charges (20 atoms, 256 k-points, spin-polarised): 53 s on 16 vCPUs (AMD EPYC)."]}}